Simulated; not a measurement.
{"formula": "Mg3ZrFe8", "space_group": "R3m", "property": "electric field gradients and quadrupole couplings", "method": {"name": "r²SCAN", "program": "dft", "known_error": "In our tests on 74 crystals, none a known magnet or with a U, 83 quadrupole couplings lay typically 10% from the measured ones, but small ones can be far off, and in four salts with nearly degenerate d orbitals Fe's Mössbauer splittings were mostly 1.6 to 3 times too large."}, "notes": ["The gradients are for atoms at rest. Vzz is the tensor's principal value of largest size. A coupling is the size of eQVzz/h, for the isotope's tabulated quadrupole moment Q (Stone, IAEA, INDC(NDS)-0833, 2021). A site's number counts its element's sites in the structure's order.", "The gradients are those of the magnetic state, whose order, uneven filling of the orbitals or slight distortion can give a site a gradient or an asymmetry that the structure's symmetry forbids. Where it makes a site's atoms differ, the largest is given. An NQR line leaves out the hyperfine field of that order, which would split it.", "The remaining notes are on the crystal's structure and ground state.", "r²SCAN puts the magnetic metals Cr, Fe and Co too low in energy beside many of their compounds, so one that has been made can seem unstable, most of all where that element is among its competing phases.", "r²SCAN can give a metal moments that are too large, or that the real one lacks, and can choose the wrong order."], "caution": "Some of these results are doubtful; see the notes after them.", "structure": {"cell": {"a": 4.969, "c": 24.361}, "sites": [["Mg", "3a", 0, 0, 0], ["Mg", "3a", 0, 0, 0.1242], ["Mg", "3a", 0, 0, 0.4972], ["Zr", "3a", 0, 0, 0.623], ["Fe", "3a", 0, 0, 0.3105], ["Fe", "3a", 0, 0, 0.8115], ["Fe", "9b", 0.1664, 0.8336, 0.8943], ["Fe", "9b", 0.1671, 0.8329, 0.3946]], "relaxed_in": "r²SCAN", "starting_structure": "a calculated one from the Alexandria database"}, "values": {"sites": {"Mg1": {"Vzz_1e21_V_per_m2": 0.2, "asymmetry": 0.0, "Vzz_axis": "along c (towards a neighbouring Mg)", "isotope": "25Mg", "quadrupole_coupling_size_MHz": 0.963, "highest_NQR_line_MHz": 0.289}, "Mg2": {"Vzz_1e21_V_per_m2": 0.07, "asymmetry": 0.0, "Vzz_axis": "along c (towards a neighbouring Mg)", "isotope": "25Mg", "quadrupole_coupling_size_MHz": 0.341, "highest_NQR_line_MHz": 0.102}, "Mg3": {"Vzz_1e21_V_per_m2": -0.22, "asymmetry": 0.0, "Vzz_axis": "along c (towards a neighbouring Zr)", "isotope": "25Mg", "quadrupole_coupling_size_MHz": 1.08, "highest_NQR_line_MHz": 0.324}, "Zr": {"Vzz_1e21_V_per_m2": -0.4, "asymmetry": 0.0, "isotope": "91Zr", "quadrupole_coupling_size_MHz": 1.7, "highest_NQR_line_MHz": 0.51}, "Fe1": {"Vzz_1e21_V_per_m2": -8.31, "asymmetry": 0.0}, "Fe2": {"Vzz_1e21_V_per_m2": -9.6, "asymmetry": 0.0}, "Fe3": {"Vzz_1e21_V_per_m2": -8.39, "asymmetry": 0.16}, "Fe4": {"Vzz_1e21_V_per_m2": -9.24, "asymmetry": 0.22}}}, "ground_state": {"method": "r²SCAN", "program": "dft", "energy_above_hull_meV_per_atom": 112, "magnetic_order": "ferrimagnetic"}, "notes_on_the_results": {"notes": ["At Mg2, a coarser mesh of k-points changes the gradient by 10%.", "At Mg3, a coarser mesh of k-points changes the gradient by 9%.", "At Zr, Fe1, Fe2, Fe3 and Fe4, a coarser mesh of k-points may change the gradient by up to a quarter, or by 0.04 × 10²¹ V/m² where it is small."]}, "run_times": {"this_property": ["r²SCAN single point with electric field gradients, 2 runs (12 atoms, spin-polarised): 42 s (500 k-points) and 99 s (1,323 k-points) on 16 vCPUs (AMD EPYC)."]}}